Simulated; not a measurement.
{"formula": "BaCaNiF6", "space_group": "P-31c", "property": "electric field gradients and quadrupole couplings", "method": {"name": "r²SCAN+U (U = 2.4 eV on Ni)", "program": "our DFT code", "known_error": "In our tests on 74 crystals, none a known magnet or with a U, 83 quadrupole couplings lay typically 10% from the measured ones, but small ones can be far off, and in four salts with nearly degenerate d orbitals Fe's Mössbauer splittings were mostly 1.6 to 3 times too large."}, "notes": ["The gradients are for atoms at rest. Vzz is the tensor's principal value of largest size. A coupling is the size of eQVzz/h, for the isotope's tabulated quadrupole moment Q (Stone, IAEA, INDC(NDS)-0833, 2021).", "The gradient at Ni is less sure than the known error says. In our repeats of gradients over 0.3 × 10²¹ V/m² that passed our other checks, our DFT code's and VASP's sizes differed by over a quarter at 17 of 48 sites of Ni and 12 of 44 of Ir, against 4% of all others.", "The gradients are those of the magnetic state, whose order, uneven filling of the orbitals or slight distortion can give a site a gradient or an asymmetry that the structure's symmetry forbids. Where it makes a site's atoms differ, the largest is given. An NQR line leaves out the hyperfine field of that order, which would split it.", "The remaining notes are on the crystal's structure and ground state.", "In our tests on five chlorides and bromides, the gap in r²SCAN with a U was up to 1.5 eV too narrow. We have tested no fluoride, whose gap may be several eV too narrow.", "r²SCAN+U can choose the wrong magnetic order, or give one to a crystal that really has none."], "caution": "The crystal's structure or ground state is in some doubt; see the notes after the results.", "values": {"sites": {"Ba": {"Vzz_1e21_V_per_m2": -4.72, "asymmetry": 0.0, "Vzz_axis": "along c", "isotope": "137Ba", "quadrupole_coupling_size_MHz": 26.9, "highest_NQR_line_MHz": 13.5}, "Ca": {"Vzz_1e21_V_per_m2": 2.19, "asymmetry": 0.0, "isotope": "43Ca", "quadrupole_coupling_size_MHz": 2.16, "highest_NQR_line_MHz": 0.462}, "Ni": {"Vzz_1e21_V_per_m2": 0.104, "asymmetry": 0.0, "isotope": "61Ni", "quadrupole_coupling_size_MHz": 0.409, "highest_NQR_line_MHz": 0.204}, "F": {"Vzz_1e21_V_per_m2": 5.18, "asymmetry": 0.29}}}, "structure": {"cell": {"a": 5.627, "c": 11.03}, "sites": [["Ba", "2b", 0, 0, 0], ["Ca", "2c", "1/3", "2/3", 0.25], ["Ni", "2d", "2/3", "1/3", 0.25], ["F", "12i", 0.03, 0.3807, 0.6457]], "relaxed_in": "r²SCAN+U (U = 2.4 eV on Ni)", "starting_structure": "a calculated one from the Alexandria database"}, "ground_state": {"method": "r²SCAN+U", "program": "our DFT code", "energy_above_hull_meV_per_atom": 75, "magnetic_order": "ferromagnetic", "kind_of_order_is_decided_in_this_method": false}, "notes_on_the_results": {"notes": ["The remaining notes are on the crystal's structure and ground state.", "The magnetic order is undecided, since the lowest states are too close to rank with confidence."]}, "run_times": {"this_property": ["Our DFT code, r²SCAN+U single point with electric field gradients (18 atoms, 196 k-points, spin-polarised): 21 s on 16 vCPUs (AMD EPYC)."]}}